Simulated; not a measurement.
{"formula": "PdSe", "space_group": "P4_2/mbc", "property": "effective masses", "method": {"name": "r²SCAN without spin–orbit coupling or phonons, as the bare bands' conductivity masses, averaged over each edge's carriers at 300 K", "program": "The DFT code and BoltzTraP2 26.3.1"}, "notes": ["A carrier's mass is the harmonic mean over directions.", "The distance to the next band is the least at one k-point, among the states within 0.1 eV of the edge.", "Coordinates of k are in the reciprocal axes of the conventional cell."], "caution": "Some of these results are doubtful; see the notes after them.", "values": {"electron_mass_mₑ": 0.29, "electron_masses_by_direction_mₑ": {"in the ab plane": 0.26, "along c": 0.38}, "electron_density_of_states_mass_mₑ": 0.79, "effective_density_of_conduction_states_at_300_K_per_cm3": 1.8e+19, "conduction_bottom_at": "near k = (0.47, 0, 0.5)", "distance_to_the_next_conduction_band_eV": 0.0, "hole_mass_mₑ": 1.6, "hole_masses_by_direction_mₑ": {"in the ab plane": 1.6, "along c": 1.7}, "hole_density_of_states_mass_mₑ": 1.7, "effective_density_of_valence_states_at_300_K_per_cm3": 5.5e+19, "valence_top_at": "Γ", "distance_to_the_next_valence_band_eV": 0.0}, "structure": {"cell": {"a": 11.688, "c": 7.057}, "sites": [["Pd", "8g", 0.1128, 0.6128, 0.25], ["Pd", "8h", 0.0448, 0.1303, 0], ["Pd", "8h", 0.2314, 0.3578, 0], ["Se", "8g", 0.4036, 0.9036, 0.25], ["Se", "16i", 0.1103, 0.823, 0.2245]], "relaxed_in": "r²SCAN", "starting_structure": "a measured one from the Crystallography Open Database"}, "ground_state": {"method": "r²SCAN", "program": "dft", "energy_above_hull_meV_per_atom": 0, "magnetic_order": "none"}, "notes_on_the_results": {"notes": ["HSE06 puts the valence top at Z, so the holes' masses may differ from these.", "The gap of these bands, 0.35 eV, is well under HSE06's with spin–orbit coupling, 0.89, so a light band's mass is probably too light.", "The remaining notes are on the crystal's structure and ground state.", "In r²SCAN, a gap as narrow as this crystal's is often half the real one, or less."], "on_the_method": {"known_error": "These bands' gap is far from HSE06's, which our tests don't cover, and a light band's mass can then be off by a factor of two or more."}}, "run_times": {"this_property": ["r²SCAN single point with band energies, 9 runs (48 atoms, 24 k-points): from 22 s (bands at 1 k-point) to 5.0 min (bands at 252 k-points) on 16 vCPUs (AMD EPYC), summing to 24 min.", "BoltzTraP2, band interpolation and Boltzmann transport (48 atoms, 18 bands, 515 irreducible k-points): 7 s on 4 vCPUs (AMD EPYC).", "Together these used 6.5 vCPU-hours."]}}